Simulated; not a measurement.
{"material": "amorphous Fe₆₇B₂₅Hf₈", "nominal_atomic_percent": {"B": 25.0, "Fe": 67.0, "Hf": 8.0}, "how_its_cells_were_made": "The learned potential PET-OMat-S 1.0 cooled 4 melts of about 100 atoms (starting temperature 2600 to 4200 K) at 71 to 120 K/ps, with its pressure corrected to DFT's, to 45% of their starting temperature, and then to 300 K in a few ps. VASP, in r²SCAN at one k-point, with collinear spin from a ferromagnetic start, then relaxed each glass's atoms and volume at 0 K. So fast a quench leaves more disorder than a real glass has, and the composition may really crystallise or unmix.", "cell": "Number 3 of 4. One cell's values scatter about the glass's.", "atoms_in_the_cell": {"B": 24, "Fe": 65, "Hf": 8}, "structure": {"method": "A learned potential's quench, relaxed in r²SCAN by VASP.", "cubic_cell_side_angstrom": 10.192, "positions_angstrom": {"B": [[8.72, 9.81, 3.41], [5.55, 8.55, 5.32], [1.35, 7.96, 9.97], [9.23, 3.73, 2.82], [2.12, 2.52, 7.53], [1.38, 5.61, 4.27], [7.04, 9.86, 2.91], [10.01, 2.45, 3.87], [1.22, 6.78, 2.95], [5.99, 9.38, 9.73], [4.05, 5.05, 6.8], [7.06, 1.11, 5.35], [8.98, 6.37, 9.92], [3.48, 4.42, 2.45], [8.44, 2.64, 7.79], [5.48, 5.67, 3.71], [5.93, 4.2, 0.64], [3.98, 8.49, 4.31], [1.34, 9.25, 6.09], [4.05, 7.69, 1.56], [5.26, 3.96, 7.52], [5.69, 2.5, 0.25], [1.2, 1.5, 3.43], [1.24, 7.58, 6.83]], "Fe": [[9.67, 5.85, 3.23], [10.08, 2.13, 1.71], [4.55, 6.73, 5.5], [8.09, 8.11, 2.62], [10.04, 8.17, 4.11], [2.22, 1.11, 1.56], [10.06, 4.26, 4.91], [9.13, 2.2, 9.65], [5.98, 1.41, 2.12], [7.58, 7.92, 0.05], [3.85, 9.61, 2.52], [5.54, 3.79, 2.72], [9.57, 8.45, 9.07], [5.63, 7.72, 3.33], [2.5, 1.16, 9.25], [9.87, 4.68, 0.98], [5.12, 7.43, 9.93], [3.61, 3.2, 0.75], [2.19, 9.93, 4.24], [5.71, 4.56, 5.5], [5.47, 0.04, 4.09], [8.46, 6.58, 7.84], [7.56, 9.38, 5.02], [8.84, 2.31, 5.72], [2.71, 0.78, 6.65], [7.96, 0.47, 7.1], [6.79, 3.46, 8.98], [6.63, 1.06, 9.08], [10.09, 0.41, 4.94], [3.65, 8.95, 6.24], [3.83, 2.98, 6.3], [5.81, 2.44, 4.59], [3.35, 6.58, 3.18], [0.76, 10.0, 0.16], [8.03, 1.62, 3.41], [6.57, 2.56, 6.81], [5.85, 8.98, 1.46], [0.64, 6.31, 8.59], [10.02, 6.3, 5.95], [5.27, 0.6, 6.48], [2.08, 7.52, 4.93], [7.71, 3.09, 1.19], [7.63, 4.1, 4.09], [1.41, 2.45, 5.43], [0.25, 10.07, 2.49], [5.96, 5.92, 7.48], [9.99, 7.39, 1.24], [4.29, 9.79, 8.45], [1.21, 3.08, 10.04], [3.41, 4.62, 4.55], [4.81, 5.75, 1.46], [4.44, 2.27, 8.5], [2.51, 4.3, 8.4], [4.52, 0.78, 0.4], [1.99, 5.45, 6.33], [1.68, 9.05, 8.19], [0.29, 3.72, 7.32], [3.17, 8.95, 0.11], [1.88, 8.4, 1.99], [9.45, 8.61, 6.63], [8.97, 4.48, 8.98], [4.62, 4.85, 9.3], [1.41, 3.8, 2.82], [8.09, 4.51, 6.69], [6.93, 5.73, 9.62]], "Hf": [[3.37, 7.05, 8.07], [7.47, 6.73, 5.07], [8.32, 0.08, 0.79], [3.54, 2.07, 3.57], [2.28, 5.83, 0.71], [7.4, 5.79, 1.95], [0.23, 0.93, 7.7], [6.55, 8.48, 7.58]]}}, "density": {"method": "The volume that VASP's r²SCAN gave after the learned potential's quench.", "known_error": "Against 31 measured amorphous metals it was 3% high on average, and its root-mean-square error in a change was 9%.", "g_per_cm3": 8.34}}